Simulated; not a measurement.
{"formula": "Al5As3S3", "space_group": "Pmm2", "property": "self-trapping of a carrier as a small polaron", "of": {"carrier": "hole"}, "method": {"name": "r²SCAN supercell at one k-point, searched from several distortions in PBEsol, with the carrier's self-interaction avoided by taking its energy from an orbital of the distorted, neutral cell and its forces from a run with a twentieth of it, and corrected for the cell's size", "program": "VASP 6.6.1, with our DFT code for the permittivities, and pydefect 0.10.1 for the correction", "known_error": "In 34 cases in oxides and halides, of which only three were free holes, it agreed with measurement on whether a carrier traps itself."}, "notes": ["A starting distortion around a single atom was calculated for S and As, and for no other element.", "The remaining notes are on the crystal's structure and ground state.", "The gap in r²SCAN is typically 20 to 30% too narrow, by our tests."], "structure": {"cell": {"a": 3.878, "b": 11.617, "c": 5.583}, "sites": [["Al", "1a", 0, 0, 0], ["Al", "2g", 0, 0.3462, 0.0311], ["Al", "2h", 0.5, 0.1755, 0.5045], ["As", "1c", 0.5, 0, 0.2621], ["As", "2g", 0, 0.178, 0.7641], ["S", "1b", 0, 0.5, 0.8066], ["S", "2h", 0.5, 0.3367, 0.2687]], "relaxed_in": "r²SCAN", "starting_structure": "a calculated one, made by putting other elements into a structure from the Materials Project or the Crystallography Open Database and relaxing it with the learned potential PET-OMat"}, "values": {"trapping_energy_eV": 0.0}, "ground_state": {"method": "r²SCAN", "program": "our DFT code", "energy_above_hull_meV_per_atom": 25, "magnetic_order": "none"}, "notes_on_the_results": {"notes": ["The supercell has 55 atoms, and its images lie 9.6 Å apart. In that cell, at one mean-value k-point, away from Γ, VASP relaxed six starting distortions with PBEsol, and then with r²SCAN the two lowest that stayed localised and the likeliest that didn't. In r²SCAN, at that k-point, the undistorted cell's highest filled orbital is 72% on As, 18% on S and 10% on Al, counting only what lies within spheres about the atoms. The hole's level is the energy of the highest filled orbital of the distorted, neutral cell.", "A localised hole is only metastable, and costs 0.05 eV more than a free one at the valence-band top. So the trapping energy is given as 0, though that cost is within this method's error. Its level lies 0.58 eV above that edge, and the distortion costs 0.63 eV.", "The carrier is shared by two S, which close from 3.88 to 3.19 Å and hold 43% of its orbital each.", "These energies already include pydefect's correction for the cell's small size, mostly for the ions' polarisation beyond it. It lowers the hole's energy by 0.10 eV and deepens its level by 0.20 eV, but those parts depend on the supercell, and only the totals belong to the crystal. The correction uses a high-frequency permittivity of 5.8 to 6.2 by axis, and a static permittivity of 8.0 to 9.6 by axis."]}, "run_times": {"this_property": ["Our DFT code, r²SCAN single point (11 atoms, 32 k-points): 7 s on 4 vCPUs (AMD EPYC).", "Our DFT code, r²SCAN DFPT Γ-point phonons, permittivity and Born charges with their ground state (11 atoms, 64 k-points, further k-points of its own for the field's response): 47 s on 16 vCPUs (AMD EPYC).", "pydefect, finite-size charge corrections, 5 runs: 3 to 4 s each on 4 vCPUs, summing to 18 s."]}}